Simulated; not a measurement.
{"formula": "Rh2Si", "space_group": "Pnma", "property": "relaxed structure and ground state", "method": {"name": "r²SCAN+rVV10", "program": "dft", "in_general": "The crystal is relaxed with density functional theory in a plane-wave PAW code, using r²SCAN+rVV10, with spin. That is r²SCAN, a meta-GGA functional, with the nonlocal rVV10 term for dispersion forces. DFT starts from a learned potential's guess (PET-MAD or PET-OMat) where that lies near the starting structure, and from the starting structure too where the guess goes far. A few collinear magnetic orders are tried wherever a moment survives, and the relaxation keeps the starting symmetry unless such an order lowers it. All this is at 0 K, for perfectly ordered crystals, without zero-point energy, spin–orbit coupling or a Hubbard U."}, "structure": {"cell": {"a": 5.417, "b": 3.915, "c": 7.364}, "sites": [["Rh", "4c", 0.027, 0.25, 0.1976], ["Rh", "4c", 0.1598, 0.25, 0.5696], ["Si", "4c", 0.2214, 0.25, 0.8938]], "relaxed_in": "r²SCAN+rVV10", "starting_structure": "a calculated one from the Materials Project", "before_relaxation": {"space_group": "Pnma", "cell": {"a": 5.457, "b": 3.926, "c": 7.376}, "sites": [["Rh", "4c", 0.027, 0.25, 0.1964], ["Rh", "4c", 0.159, 0.25, 0.5699], ["Si", "4c", 0.2232, 0.25, 0.8937]]}}, "values": {"volume_Å3_per_atom": 13.02, "density_g_per_cm3": 9.95, "formation_energy_eV_per_atom": -0.753, "cohesive_energy_eV_per_atom": 6.24, "band_gap_eV": 0.0, "magnetic_order": "none"}, "notes_on_the_results": {"notes": ["Relaxed Rh₂Si: space group Pnma, 12 atoms in the primitive cell, 13.02 Å³ per atom, 9.95 g/cm³", "Neighbours: Rh1 has 5 Si (3 at 2.47 and 2 at 2.79 Å) and 8 Rh at 2.76 to 2.83 Å. Rh2 has 5 Si (4 at 2.39 to 2.43 and 1 at 3.05 Å) and 8 Rh at 2.76 to 2.83 Å. Si has 10 Rh (7 at 2.39 to 2.47 and 3 at 2.79 to 3.05 Å). The shortest Si–Si distance is 3.44 Å.", "Formation energy: −0.753 eV per atom, from fcc Rh (space group Fm-3m) and Si (space group Fd-3m).", "Cohesive energy: 6.24 eV per atom, from free atoms. The elements' own are Rh 5.82, Si 4.82. The calculated values leave out spin–orbit coupling, which lowers the cohesive energy of this crystal by 0.13 eV per atom, to 6.11. That estimate has only the changes in the elements' own cohesive energies.", "Magnetism: no moments. No lower state came from starting with parallel or opposed spins.", "Band gap (r²SCAN+rVV10): none, so it is a metal. The density of states at the Fermi level, averaged over about 0.1 eV, is 0.73 per eV per atom."]}, "run_times": {"this_calculation": ["r²SCAN+rVV10 single point, 2 runs (12 atoms): 7 s (210 k-points, light settings) and 9 s (60 k-points, spin-polarised) on 4 vCPUs (AMD EPYC).", "r²SCAN+rVV10 single point, 9 runs (12 atoms): from 5 s to 20 s (both of those: 210 k-points, spin-polarised, light settings) on 16 vCPUs, summing to 95 s.", "r²SCAN+rVV10 relaxation (12 atoms, 240 k-points, 7 steps): 12 s on 16 vCPUs (AMD EPYC).", "r²SCAN+rVV10 single point with band energies (12 atoms, 280 k-points, bands at 250 k-points): 18 s on 16 vCPUs (Intel Xeon).", "Together these used 34 vCPU-minutes."]}}